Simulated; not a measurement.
{"series": "added Cl (1 for each (1×1) cell), on bare fcc (100) faces of the class: metal", "what_changes": "the material, and with it the slab's cell and thickness", "about": "These values are gathered from the members' own records, and the series may have further members that aren't given here. A pair of members is compared in the methods that have both. The methods disagree on it if two put it in opposite orders, each by more than any stated margin, and it's otherwise too close to tell if one is within that margin. Signs are counted likewise. A percentage is null where the mean size is within the margin. Agreement between methods doesn't show that they're right.", "quantities": [{"quantity": "the mean energy of 1/2 Cl₂(g) → Cl(surface), in eV", "methods_and_checks": ["r²SCAN+rVV10, on the lowest structures that a search on learned potentials and DFT's relaxations found. A mean or a change counts from the starting surface. RPBE and rev-vdW-DF2 are single points on the r²SCAN+rVV10 structures and lattice, and of those only rev-vdW-DF2 has dispersion. The cell keeps the untreated lattice, so a modified layer can be strained. Energies have no zero-point, thermal or spin–orbit terms, and none is a barrier. Against measurements, r²SCAN+rVV10 overbound atoms on metals by a mean 12% of their bonds (28% for halogens), where RPBE erred by 5%, and its shifts of levels were off by 38%. Both missed our marks."], "members": [{"member": "bare Ag(100), at 12.0 per nm²", "note": "Back bonds broken in the cell: 50. Added atoms that lie beneath a neighbour: 7. Atoms other than H, N, O, S and halogens that lie over 1.2 Å from the starting places that they best match: 9 Ag (up to 4.9 Å; 9 lifted by over 1.5 Å, and at most 2.9). With so many moved, another matching of the atoms could give far fewer broken and new bonds. New bonds among the surface's own atoms: 7 Ag–Ag.", "r²SCAN+rVV10": -1.66, "RPBE": -0.99, "rev-vdW-DF2": -1.35}, {"member": "bare Al(100), at 12.6 per nm²", "note": "Back bonds broken in the cell: 39. Added atoms that lie beneath a neighbour: 4. Atoms other than H, N, O, S and halogens that lie over 1.2 Å from the starting places that they best match: 6 Al (up to 4.9 Å; 5 lifted by over 1.5 Å, and at most 3.6). New bonds among the surface's own atoms: 6 Al–Al.", "r²SCAN+rVV10": -2.4, "RPBE": -1.92, "rev-vdW-DF2": -2.23}, {"member": "bare Au(100), at 11.9 per nm²", "note": "Back bonds broken in the cell: 28. Added atoms that lie beneath a neighbour: 4. Atoms other than H, N, O, S and halogens that lie over 1.2 Å from the starting places that they best match: 4 Au (up to 4.2 Å; 4 lifted by over 1.5 Å, and at most 3.4). New bonds among the surface's own atoms: 2 Au–Au.", "r²SCAN+rVV10": -1.02, "RPBE": -0.48, "rev-vdW-DF2": -0.85}, {"member": "bare Cu(100), at 15.8 per nm²", "note": "Back bonds broken in the cell: 43. Added atoms that lie beneath a neighbour: 4. Atoms other than H, N, O, S and halogens that lie over 1.2 Å from the starting places that they best match: 7 Cu (up to 7.0 Å; 7 lifted by over 1.5 Å, and at most 4.8). New bonds among the surface's own atoms: 4 Cu–Cu.", "r²SCAN+rVV10": -1.65, "RPBE": -1.07, "rev-vdW-DF2": -1.4}, {"member": "bare Ir(100), at 13.6 per nm²", "note": "Back bonds broken in the cell: 16. Added atoms that lie beneath a neighbour: 5. Atoms other than H, N, O, S and halogens that lie over 1.2 Å from the starting places that they best match: 2 Ir (up to 6.7 Å; 2 lifted by over 1.5 Å, and at most 3.5). New bonds among the surface's own atoms: 1 Ir–Ir.", "r²SCAN+rVV10": -1.59, "RPBE": -0.92, "rev-vdW-DF2": -1.38}, {"member": "bare Pd(100), at 13.2 per nm²", "note": "Back bonds broken in the cell: 28. Added atoms that lie beneath a neighbour: 8. Atoms other than H, N, O, S and halogens that lie over 1.2 Å from the starting places that they best match: 4 Pd (up to 4.3 Å; 4 lifted by over 1.5 Å, and at most 3.2). Its own record lists a doubt.", "r²SCAN+rVV10": -1.48, "RPBE": -0.79, "rev-vdW-DF2": -1.25}, {"member": "bare Rh(100), at 13.9 per nm²", "note": "Back bonds broken in the cell: 16. Added atoms that lie beneath a neighbour: 5. Atoms other than H, N, O, S and halogens that lie over 1.2 Å from the starting places that they best match: 2 Rh (up to 5.6 Å; 2 lifted by over 1.5 Å, and at most 3.4). New bonds among the surface's own atoms: 1 Rh–Rh. Its own record lists a doubt.", "r²SCAN+rVV10": -1.68, "RPBE": -0.94, "rev-vdW-DF2": -1.44}], "agreement": {"margin": 0.03, "all methods": {"on_each_member's_sign": {"agree": 7, "disagree": 0}, "on_each_pair's_order": {"agree": 15, "disagree": 2, "too_close_to_tell": 4}}, "RPBE against r²SCAN+rVV10": {"on_each_member's_sign": {"agree": 7, "disagree": 0}, "on_each_pair's_order": {"agree": 17, "disagree": 0, "too_close_to_tell": 4}, "mean_difference": 0.624, "mean_absolute_difference_as_percent_of_the_mean_size": 38.1, "mean_absolute_difference_in_changes_between_members_as_percent_of_their_mean_size": 25.4}, "rev-vdW-DF2 against r²SCAN+rVV10": {"on_each_member's_sign": {"agree": 7, "disagree": 0}, "on_each_pair's_order": {"agree": 16, "disagree": 0, "too_close_to_tell": 5}, "mean_difference": 0.226, "mean_absolute_difference_as_percent_of_the_mean_size": 13.8, "mean_absolute_difference_in_changes_between_members_as_percent_of_their_mean_size": 13.2}}}, {"quantity": "the change of the work function, in eV", "methods_and_checks": ["r²SCAN+rVV10, on the lowest structures that a search on learned potentials and DFT's relaxations found. A mean or a change counts from the starting surface. RPBE and rev-vdW-DF2 are single points on the r²SCAN+rVV10 structures and lattice, and of those only rev-vdW-DF2 has dispersion. The cell keeps the untreated lattice, so a modified layer can be strained. Energies have no zero-point, thermal or spin–orbit terms, and none is a barrier. Against measurements, r²SCAN+rVV10 overbound atoms on metals by a mean 12% of their bonds (28% for halogens), where RPBE erred by 5%, and its shifts of levels were off by 38%. Both missed our marks. A rebuilt layer's shift of levels depends on the structure that its search ended in, which all the methods share. In 76 such layers a second search moved it by a mean 22% (0.24 eV) in r²SCAN+rVV10, and by up to 2 eV, with a change of sign. It moved 78 plain overlayers' shifts by a mean 4%, and seven of those by 0.05 to 0.5 eV."], "members": [{"member": "bare Ag(100), at 12.0 per nm²", "r²SCAN+rVV10": 1.41, "RPBE": 1.37, "rev-vdW-DF2": 1.24}, {"member": "bare Al(100), at 12.6 per nm²", "r²SCAN+rVV10": 1.26, "RPBE": 1.28, "rev-vdW-DF2": 1.29}, {"member": "bare Au(100), at 11.9 per nm²", "r²SCAN+rVV10": 1.73, "RPBE": 1.71, "rev-vdW-DF2": 1.53}, {"member": "bare Cu(100), at 15.8 per nm²", "r²SCAN+rVV10": 1.1, "RPBE": 1.15, "rev-vdW-DF2": 1.09}, {"member": "bare Ir(100), at 13.6 per nm²", "r²SCAN+rVV10": 0.88, "RPBE": 0.83, "rev-vdW-DF2": 0.68}, {"member": "bare Pd(100), at 13.2 per nm²", "note": "Its own record lists a doubt.", "r²SCAN+rVV10": 0.94, "RPBE": 0.86, "rev-vdW-DF2": 0.67}, {"member": "bare Rh(100), at 13.9 per nm²", "note": "Its own record lists a doubt.", "r²SCAN+rVV10": 1.71, "RPBE": 1.65, "rev-vdW-DF2": 1.43}], "agreement": {"margin": 0.03, "all methods": {"on_each_member's_sign": {"agree": 7, "disagree": 0}, "on_each_pair's_order": {"agree": 18, "disagree": 1, "too_close_to_tell": 2}}, "RPBE against r²SCAN+rVV10": {"on_each_member's_sign": {"agree": 7, "disagree": 0}, "on_each_pair's_order": {"agree": 19, "disagree": 0, "too_close_to_tell": 2}, "mean_difference": -0.0257, "mean_absolute_difference_as_percent_of_the_mean_size": 3.5, "mean_absolute_difference_in_changes_between_members_as_percent_of_their_mean_size": 13.2}, "rev-vdW-DF2 against r²SCAN+rVV10": {"on_each_member's_sign": {"agree": 7, "disagree": 0}, "on_each_pair's_order": {"agree": 18, "disagree": 1, "too_close_to_tell": 2}, "mean_difference": -0.157, "mean_absolute_difference_as_percent_of_the_mean_size": 12.8, "mean_absolute_difference_in_changes_between_members_as_percent_of_their_mean_size": 33.6}}}]}